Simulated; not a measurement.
{"formula": "BaTi5O11", "space_group": "P2_1/c", "property": "the electronic and static permittivities, Born charges and optical vibrations at Γ", "method": {"name": "the dielectric response, starting from the crystal as relaxed in r²SCAN+D4", "program": "our DFT code", "run_in": "r²SCAN+D4", "as_run": ["Our DFT code calculated the response to a field by perturbation theory in r²SCAN, and the vibrations at Γ from displacements in r²SCAN+D4, for the relaxed crystal."], "by_quantity": ["birefringence: r²SCAN, of the electrons alone, at long wavelengths; in size", "electronic permittivity: r²SCAN", "refractive index: r²SCAN, of the electrons alone, at long wavelengths"], "in_general": "Perturbation theory gives the electronic permittivity and, except in most magnets, the Born charges. Where it can't take the ground state's functional, another stands in. Harmonic vibrations give the ions' part. Against measurements, r²SCAN's electronic permittivity was typically 5% off (HSE06's 2%), at worst 31% high or 66% low, and the top frequency 3%. Across 120 crystals, r²SCAN's static permittivity was typically 4% off below 20, and 21% above. Our DFT code gives the electrons' response and force constants. A repeat uses VASP. Our own scripts take slopes where runs give only forces or Berry phases, impose symmetry and sum rules, find the modes, and apply Gonze and Lee's formulas."}, "notes": ["Our DFT code calculated the response to a field by perturbation theory in r²SCAN, and the vibrations at Γ from displacements in r²SCAN+D4, for the relaxed crystal."], "structure": {"cell": {"a": 7.527, "b": 14.054, "c": 9.913, "beta": 130.26}, "sites": [["Ba", "4e", 0.034, 0.0823, 0.2341], ["Ti", "4e", 0.0236, 0.6612, 0.6556], ["Ti", "4e", 0.2398, 0.1756, 0.6896], ["Ti", "4e", 0.2943, 0.6611, 0.0508], ["Ti", "4e", 0.4761, 0.5093, 0.7316], ["Ti", "4e", 0.491, 0.1743, 0.0703], ["O", "4e", 0.0188, 0.6034, 0.8396], ["O", "4e", 0.0126, 0.7478, 0.0059], ["O", "4e", 0.2109, 0.5715, 0.671], ["O", "4e", 0.2348, 0.2397, 0.8713], ["O", "4e", 0.2481, 0.087, 0.0261], ["O", "4e", 0.2656, 0.7414, 0.8742], ["O", "4e", 0.2807, 0.0833, 0.5828], ["O", "4e", 0.2982, 0.5908, 0.2275], ["O", "4e", 0.4806, 0.2413, 0.2432], ["O", "4e", 0.4987, 0.0978, 0.9118], ["O", "4e", 0.5063, 0.5747, 0.1059]], "relaxed_in": "r²SCAN+D4", "starting_structure": "a measured one from the Crystallography Open Database"}, "values": {"electronic_permittivity": "5.42 (in r²SCAN)", "static_permittivity": 46.9, "refractive_index": "2.328 (in r²SCAN)", "birefringence": "0.071 (in r²SCAN)", "lowest_optical_vibration_at_Γ_in_cm⁻¹": 57, "highest_vibration_at_Γ_without_the_longitudinal_shift_in_cm⁻¹": 845, "highest_vibration_at_Γ_with_the_longitudinal_shift_in_cm⁻¹": 872}, "notes_on_the_results": {"notes": ["Electronic permittivity ε∞, with the ions held: 5.42 along b, and from 5.25 to 5.58 in the plane of a and c, with a mean of 5.42. Well below the gap and above the vibrations, the mean gives a refractive index of 2.328, and the birefringence is 0.071.", "Born charges in e, as means over directions, with their range over an element's sites: Ba +2.99, Ti +5.24 to +6.05, O −3.04 to −2.56.", "Static permittivity, with the ions free and the cell held: 44.8 along b, and from 39.4 to 56.5 in the plane of a and c, with a mean of 46.9. Of the 41.5 that the ions add to the mean, 3.84 comes from the vibration at 169 cm⁻¹ (kinetic energy 53% O and 44% Ti), 3.37 from that at 172 cm⁻¹ (55% Ti and 44% O) and 3.35 from that at 226 cm⁻¹ (61% O and 39% Ti). The lowest vibration that adds 0.1 or more is at 80 cm⁻¹ (80% Ba and 15% Ti), and adds 0.15. The polar vibrations' mean frequency, weighted by what each adds and taken over inverse squares, is 173 cm⁻¹.", "Optical vibrations at Γ, without the longitudinal shift, run from 57 to 845 cm⁻¹, and number 201. The lowest one's kinetic energy is 53% Ba, 34% Ti and 13% O, and the highest one's 86% O and 14% Ti. With the field that a long polar wave brings, the highest frequency in any direction is 872 cm⁻¹."]}, "run_times": {"this_calculation": ["Our DFT code, r²SCAN+D4 finite-difference Γ-point phonons with their ground state (68 atoms, 12 k-points): 25 min on 16 vCPUs (AMD EPYC).", "Our DFT code, r²SCAN DFPT permittivity and Born charges with their ground state (68 atoms, 12 k-points, further k-points of its own for the field's response): 2.1 min on 16 vCPUs (AMD EPYC).", "Together these used 7.1 vCPU-hours."]}}